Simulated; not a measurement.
{"formula": "Y2MgVO6", "space_group": "C2/m", "property": "orbital make-up of the electronic states", "method": {"name": "r²SCAN+U (U = 1 eV on V), with Löwdin's projections of the states", "program": "our DFT code", "known_error": "In our tests on eleven compounds of Cr to Ni, VASP's U, which acts on other orbitals than our DFT code's, gave the d states 1 to 9 points more of the valence edge, in one made the lowest empty state another band's, and moved the d states' centre up by up to 0.4 eV and the anion's p down by up to 0.6 in the five where those were compared, while another choice of orbitals often changes a share by 10 to 60% of itself."}, "notes": ["Our DFT code projects the states on free atoms' orbitals, made orthogonal by Löwdin's method, and our own script averages over energy, so counts and shares are approximate.", "A shell's centre is the mean energy of the middle 80% of its filled states, over all its element's atoms, and its marks are the means around their 10% and 90% points. Its count includes its share of the bonds, so a formally empty shell has one too.", "What a shell has below the lowest energy that is counted, as in the 2s bands of N, O and F, is left out, so its count can be short.", "Energies are from the valence-band top, and states are counted down to −12 eV. A shell may have gaps between its marks, so its centre is a mean and needn't be a level. Weight in a distant band can pull a mark far out, and the centre too.", "The U lowers the filled states of the shell that it acts on and raises the empty ones, so these figures depend on its size.", "The shares of the highest filled and the lowest empty state are means over any states that are degenerate with them. Those within 0.3 eV can differ, since a flatter band nearby can outweigh that state.", "The rest of the states lies in shells that aren't named, such as most elements' outer s, or in no orbital, as between the atoms. Most metals' empty p shells aren't projected on, so their neighbours' counts and shares take in part of that weight.", "The d shell of Y is wide enough to take in part of the neighbours' states, so its weight in the filled states can be too high.", "The remaining notes are on the crystal's structure and ground state.", "r²SCAN+U can choose the wrong magnetic order, or give one to a crystal that really has none.", "A U can give moments to a compound with one d electron that really has none, as it does the metal SrVO₃, and VO₂, whose ions really pair."], "caution": "The crystal's structure or ground state is in some doubt; see the notes after the results.", "structure": {"cell": {"a": 9.347, "b": 5.411, "c": 5.407, "beta": 125.19}, "sites": [["Y", "4i", 0.2503, 0, 0.7779], ["Mg", "2a", 0, 0, 0], ["V", "2d", 0, 0.5, 0.5], ["O", "4i", 0.2658, 0, 0.3783], ["O", "8j", 0.065, 0.2533, 0.8106]], "relaxed_in": "r²SCAN+U (U = 1 eV on V)", "starting_structure": "a calculated one from the Alexandria database"}, "values": {"filled_shells": {"Y 4d": {"electrons_per_atom": 1.2, "centre_eV": -4.07, "lower_mark_eV": -5.6, "upper_mark_eV": -2.2}, "V 3d": {"electrons_per_atom": 2.9, "centre_eV": -3.67, "lower_mark_eV": -5.6, "upper_mark_eV": 0.0}, "O 2p": {"electrons_per_atom": 5.0, "centre_eV": -3.5, "lower_mark_eV": -5.4, "upper_mark_eV": -1.9}}, "shares_within_0.3_eV_of_the_valence_band_top_percent": {"V 3d": 68, "O 2p": 26, "Y 4d": 4, "the rest": 2}, "shares_within_0.3_eV_of_the_conduction_band_bottom_percent": {"V 3d": 78, "O 2p": 17, "Y 4d": 3, "the rest": 2}, "shares_of_the_highest_filled_state_percent": {"V 3d": 66, "O 2p": 29, "Y 4d": 4, "the rest": 2}, "shares_of_the_lowest_empty_state_percent": {"V 3d": 81, "O 2p": 12, "Y 4d": 5, "the rest": 2}}, "ground_state": {"method": "r²SCAN+U", "program": "our DFT code", "energy_above_hull_meV_per_atom": 58, "magnetic_order": "antiferromagnetic"}, "notes_on_the_results": {"notes": ["The remaining notes are on the crystal's structure and ground state.", "The electrons with a U may settle in several states, and this is the lowest that a search found in this cell."]}, "run_times": {"this_property": ["Our DFT code, r²SCAN+U single point with density of states (20 atoms, 100 k-points, 800-point k-mesh for the density of states, spin-polarised): 78 s on 16 vCPUs (AMD EPYC)."]}}